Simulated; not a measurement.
{"formula": "LiAgPa2O6", "space_group": "R3", "property": "electric field gradients and quadrupole couplings", "method": {"name": "r²SCAN", "program": "dft", "known_error": "In our tests on 74 crystals, 83 quadrupole couplings of various elements lay typically 10% from the measured ones, and within 25% four times in five, though small ones can be far off."}, "notes": ["The gradients are for atoms at rest. Vzz is the tensor's principal value of largest size. A coupling is the size of eQVzz/h, for the isotope's tabulated quadrupole moment Q (Stone, IAEA, INDC(NDS)-0833, 2021). A site's number counts its element's sites in the structure's order. The gradients are calculated with harder PAW data than usual, which can change the gradients at elements other than Pa by about a tenth.", "Spin–orbit coupling is left out, which can move the gradients at and beside Pa. In our tests it moved some heavy elements' by next to nothing, and Bi's in Bi₂Se₃ by over half.", "The remaining notes are on the crystal's structure and ground state.", "Few compounds of Pa have been made, so a missing competing phase is likelier than usual.", "Where empty 5f levels set the gap, that in r²SCAN can be far narrower than a hybrid functional's, and we haven't tested it against measurement.", "With spin–orbit coupling a gap in r²SCAN is usually too narrow, so it needn't be nearer the real one than the gap without."], "caution": "Some of these results are doubtful; see the notes after them.", "structure": {"cell": {"a": 5.649, "c": 15.224}, "sites": [["Li", "3a", 0, 0, 0], ["Ag", "3a", 0, 0, 0.4703], ["Pa", "3a", 0, 0, 0.2207], ["Pa", "3a", 0, 0, 0.7134], ["O", "9b", 0.0217, 0.3343, 0.2998], ["O", "9b", 0.0711, 0.7244, 0.7946]], "relaxed_in": "r²SCAN", "starting_structure": "a calculated one from the Alexandria database"}, "values": {"sites": {"Li": {"Vzz_1e21_V_per_m2": 0.136, "asymmetry": 0.0, "isotope": "7Li", "quadrupole_coupling_size_MHz": 0.132, "highest_NQR_line_MHz": 0.066}, "Ag": {"Vzz_1e21_V_per_m2": 15.3, "asymmetry": 0.0}, "Pa1": {"Vzz_1e21_V_per_m2": -17.3, "asymmetry": 0.0, "Vzz_axis": "along c"}, "Pa2": {"Vzz_1e21_V_per_m2": 7.23, "asymmetry": 0.0, "Vzz_axis": "along c"}, "O1": {"Vzz_1e21_V_per_m2": -0.27, "asymmetry": 0.92, "isotope": "17O", "quadrupole_coupling_size_MHz": 0.169, "highest_NQR_line_MHz": 0.045}, "O2": {"Vzz_1e21_V_per_m2": 2.86, "asymmetry": 0.53, "isotope": "17O", "quadrupole_coupling_size_MHz": 1.77, "highest_NQR_line_MHz": 0.505}}}, "ground_state": {"method": "r²SCAN", "program": "dft", "energy_above_hull_meV_per_atom": 59, "magnetic_order": "none"}, "notes_on_the_results": {"notes": ["Where the asymmetry is near 1, Vzz's sign and axis say little."]}, "run_times": {"this_property": ["r²SCAN single point with electric field gradients (10 atoms, 320 k-points, 800 eV cutoff): 86 s on 4 vCPUs (Intel Xeon)."]}}